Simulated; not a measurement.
{"formula": "Sc3Rh2Ga4", "space_group": "C2/m", "property": "electric field gradients and quadrupole couplings", "method": {"name": "r²SCAN", "program": "dft", "known_error": "In our tests on 74 crystals, 83 quadrupole couplings of various elements lay typically 10% from the measured ones, and within 25% four times in five, though small ones can be far off."}, "notes": ["The gradients are for atoms at rest. Vzz is the tensor's principal value of largest size. A coupling is the size of eQVzz/h, for the isotope's tabulated quadrupole moment Q (Stone, IAEA, INDC(NDS)-0833, 2021). A site's number counts its element's sites in the structure's order."], "caution": "Some of these results are doubtful; see the notes after them.", "values": {"sites": {"Sc1": {"Vzz_1e21_V_per_m2": 4.6, "asymmetry": 0.08, "isotope": "45Sc", "quadrupole_coupling_size_MHz": 24.5, "highest_NQR_line_MHz": 5.24}, "Sc2": {"Vzz_1e21_V_per_m2": -1.56, "asymmetry": 0.92, "isotope": "45Sc", "quadrupole_coupling_size_MHz": 8.28, "highest_NQR_line_MHz": 1.61}, "Rh": {"Vzz_1e21_V_per_m2": 11.1, "asymmetry": 0.21}, "Ga1": {"Vzz_1e21_V_per_m2": 11.5, "asymmetry": 0.61, "Vzz_axis": "at 88° to its shortest bond (to Rh)", "isotope": "69Ga", "quadrupole_coupling_size_MHz": 47.7, "highest_NQR_line_MHz": 25.3}, "Ga2": {"Vzz_1e21_V_per_m2": -6.9, "asymmetry": 0.76, "Vzz_axis": "towards a neighbouring Rh", "isotope": "69Ga", "quadrupole_coupling_size_MHz": 28.5, "highest_NQR_line_MHz": 15.6}}}, "structure": {"cell": {"a": 9.909, "b": 4.383, "c": 8.067, "beta": 119.31}, "sites": [["Sc", "2a", 0, 0, 0], ["Sc", "4i", 0.333, 0, 0.3383], ["Rh", "4i", 0.3932, 0, 0.725], ["Ga", "4i", 0.0749, 0, 0.4042], ["Ga", "4i", 0.31, 0, 0.9724]], "relaxed_in": "r²SCAN", "starting_structure": "a calculated one from the Alexandria database"}, "ground_state": {"method": "r²SCAN", "program": "dft", "energy_above_hull_meV_per_atom": 40, "magnetic_order": "none"}, "notes_on_the_results": {"notes": ["By Löwdin's projections, Ga1's p orbital along the axis of Vzz holds 0.70 electrons, and the two across it 0.90 each on average; Ga2's p orbital along the axis of Vzz holds 0.90 electrons, and the two across it 0.77 each on average. These counts move charge from anions to cations, so they compare only between sites with like neighbours, and to about 0.03 electron. In our tests an imbalance of under 0.2 electron followed the gradient poorly.", "At Sc1, Sc2 and Rh, a coarser mesh of k-points may change the gradient by up to a quarter, or by 0.04 × 10²¹ V/m² where it is small.", "Where the asymmetry is near 1, Vzz's sign and axis say little."]}, "run_times": {"this_property": ["r²SCAN single point with electric field gradients, 2 runs (9 atoms): 23 s (1,344 k-points) and 42 s (3,000 k-points) on 16 vCPUs (AMD EPYC).", "r²SCAN single point (9 atoms, 576 k-points): 15 s on 16 vCPUs (AMD EPYC).", "Together these used 21 vCPU-minutes."]}}